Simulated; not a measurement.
{"formula": "Sr2O(CN2)", "space_group": "R-3m", "property": "Seebeck coefficient against doping and temperature", "of": {"carriers": "holes"}, "method": {"name": "Boltzmann equation at a constant relaxation time, on HSE06's bands with spin–orbit coupling, as our own script fitted them to its levels and r²SCAN's", "program": "The DFT code and BoltzTraP2 26.3.1", "known_error": "In our only tests with gaps over 1 eV in r²SCAN, on three oxides and TiCoSb, whose gaps reach 2.2 eV, it fell short of all 14 measured coefficients, typically by a third. Our checks add no k-points between the lines that a note describes, so a value can occasionally be off by several times what they show, above all where many bands cross near an edge, as in a supercell."}, "notes": ["Each mass is that of one parabolic band with as many holes and the same conductivity or Seebeck coefficient.", "The values without an axis are for grains of all orientations side by side.", "While one sign of carrier conducts, the coefficient depends on how the relaxation time changes with energy, and not on its length. The second set of values has scattering in proportion to the density of states, which in doped crystals missed measurements by more, nearly always falling short, and sometimes had the wrong sign.", "Doping only moves the Fermi level in the static crystal's bands, which is crude at 10²¹ per cm³. Phonon drag and polarons are left out, and whether the crystal can be so doped or so heated isn't calculated.", "The remaining notes are on the crystal's structure and ground state.", "The gap in r²SCAN is typically 20 to 30% too narrow, by our tests."], "caution": "Some of these results are doubtful; see the notes after them.", "values": {"net_doping_per_cm3": [1e+18, 1e+19, 1e+20, 1e+21], "seebeck_coefficient_microvolt_per_K": {"300 K": [628, 432, 247, 112], "600 K": [757, 559, 364, 185], "900 K": [817, 618, 421, 230]}, "seebeck_coefficient_with_scattering_by_density_of_states_microvolt_per_K": {"300 K": [520, 325, 152, 27], "600 K": [651, 453, 259, 90], "900 K": [726, 528, 332, 147]}, "seebeck_coefficient_by_axis_microvolt_per_K": {"a": {"300 K": [634, 437, 252, 119], "600 K": [768, 570, 375, 196], "900 K": [826, 628, 430, 238]}, "c": {"300 K": [622, 425, 239, 101], "600 K": [741, 543, 347, 168], "900 K": [801, 603, 405, 214]}}, "conductivity_over_relaxation_time_1e18_per_ohm_m_s": {"300 K": [0.017, 0.17, 1.7, 14], "600 K": [0.013, 0.13, 1.2, 11], "900 K": [0.0089, 0.089, 0.88, 8.1]}, "conductivity_over_relaxation_time_by_axis_1e18_per_ohm_m_s": {"a": {"300 K": [0.014, 0.14, 1.4, 13], "600 K": [0.011, 0.11, 1.1, 10], "900 K": [0.0084, 0.084, 0.83, 7.8]}, "c": {"300 K": [0.023, 0.23, 2.2, 18], "600 K": [0.015, 0.15, 1.5, 12], "900 K": [0.01, 0.1, 0.99, 8.8]}}, "fermi_level_below_the_valence_band_top_eV": {"300 K": [-0.11, -0.05, 0.02, 0.11], "600 K": [-0.31, -0.19, -0.07, 0.07], "900 K": [-0.54, -0.36, -0.18, 0.01]}, "conductivity_mass_in_electron_masses": {"300 K": [1.6, 1.6, 1.7, 2.0], "600 K": [2.2, 2.3, 2.3, 2.6], "900 K": [3.1, 3.2, 3.2, 3.5]}, "seebeck_mass_in_electron_masses": {"300 K": [2.8, 2.9, 3.1, 4.1], "600 K": [3.9, 3.9, 3.9, 4.2], "900 K": [4.1, 4.1, 4.1, 4.1]}, "highest_power_factor_over_relaxation_time_1e10_W_per_m_K2_s": {"300 K": 18, "600 K": 37, "900 K": 43}, "doping_at_that_power_factor_per_cm3": {"300 K": 1e+21, "600 K": 1e+21, "900 K": 1e+21}, "seebeck_coefficient_at_that_power_factor_microvolt_per_K": {"300 K": 112, "600 K": 185, "900 K": 230}, "gap_of_these_bands_eV": 4.9}, "structure": {"cell": {"a": 3.806, "c": 24.217}, "sites": [["Sr", "6c", 0, 0, 0.2268], ["C", "3a", 0, 0, 0], ["O", "3b", 0, 0, 0.5], ["N", "6c", 0, 0, 0.0507]], "relaxed_in": "r²SCAN", "starting_structure": "a calculated one, made by putting other elements into a structure from the Materials Project or the Crystallography Open Database and relaxing it with the learned potential PET-OMat"}, "ground_state": {"method": "r²SCAN", "program": "dft", "energy_above_hull_meV_per_atom": 27, "magnetic_order": "none"}, "notes_on_the_results": {"notes": ["The bands are r²SCAN's, corrected by a fit to HSE06's own levels at 58 k-points. Near the edges the fit misses a point that is left out of it by about 1 meV, on average.", "The bands have a gap of 4.90 eV, against a gap of 4.05 eV in r²SCAN with spin–orbit coupling.", "Within 0.3 eV of their top, the valence bands have maxima at the zone-boundary point k = (0, 0, 1.5) (one valley), at the zone-boundary point k = (0, 0, 1.5) (one valley, 0.03 eV lower) and at a point near k = (0, 0.16, 0.18) (6 valleys, 0.27 eV lower). Here k is in the reciprocal axes of the conventional cell. Valleys with a barrier of under 15 meV between them count as one. Where two bands cross, the interpolation can make the crossing look like a valley.", "The sums count the calculated bands' states within 1.2 eV of the band edges, with BoltzTraP2's limit on the Fermi function's argument (fd._FD_XMAX) set to 60. For the second set, our script finds the mean squared velocity at each energy in bins of 0.005 meV, on up to eight randomly shifted k-meshes.", "BoltzTraP2 interpolated the bands from 593 k-points that symmetry leaves distinct, and misses further points near the edges by about 1 meV. The crystal's lattice planes lie up to 8.1 Å apart, so each k-point near a band edge was put on a line of 16 across the zone, at right angles to those planes. As a check, the sums were repeated with lines of half as many, and with a Fourier series that is smoother from one line to the next, each time with other random shifts. That changes the given tables of Seebeck coefficients and conductivities by 1% or less, with a coefficient's size taken as at least 86 μV/K and at most 500.", "The highest power factor is sought among the dopings of 10¹⁷ to 10²¹ per cm³ that give the coefficient the carriers' own sign, and leave the Fermi level within 0.5 eV of the gap. At 300, 600 and 900 K it is still rising at one of those limits."]}, "run_times": {"this_property": ["r²SCAN+SOC single point with band energies, 3 runs (6 atoms, 100 k-points): from 6 s (bands at 50 k-points) to 11 s (bands at 148 k-points) on 16 vCPUs (AMD EPYC), summing to 25 s.", "r²SCAN+SOC single point with band energies, 2 runs (6 atoms, 100 k-points): 7 s (bands at 10 k-points) and 7 s (bands at 5 k-points) on 4 vCPUs (AMD EPYC).", "Gaussian-process model of a hybrid's correction to the bands, 3 runs: 1 to 2 s each on 4 vCPUs (AMD EPYC), summing to 4 s.", "HSE06+SOC single point with band energies, 2 runs (6 atoms, 50 k-points, light settings): 29 s (bands at 20 k-points) and 34 s (bands at 28 k-points) on 16 vCPUs (AMD EPYC).", "r²SCAN+SOC single point with band energies, 2 runs (6 atoms, 100 k-points, bands at 189 k-points): 31 to 33 s each on 16 vCPUs (Intel Xeon).", "BoltzTraP2, band interpolation and Boltzmann transport, 3 runs (6 atoms, 6 bands): from 22 s to 29 s (both of those: 593 irreducible k-points) on 4 vCPUs (AMD EPYC), summing to 77 s.", "BoltzTraP2, band interpolation and search for valleys (6 atoms, 6 bands, 221 irreducible k-points): 6 s on 4 vCPUs (AMD EPYC).", "Together these used 47 vCPU-minutes."]}}